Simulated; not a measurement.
{"formula": "BaCaYSbO6", "space_group": "F-43m", "property": "Mössbauer parameters", "of": {"nucleus": "121Sb"}, "method": {"name": "r²SCAN", "program": "dft", "known_error": "In our tests its isomer shifts missed 16 measured ones by 0.5 mm/s on average, and its quadrupole couplings missed 83 measured ones of various elements, three of them Sb's, by 10% in the median."}, "notes": ["The parameters are for atoms at rest. Velocities are for the γ ray of 37.13 keV.", "The isomer shift is against InSb, from the density at the nucleus by a straight line that is fitted to the measured shifts of 16 sites. In our tests that line put InSb itself at +0.47 mm/s, and not at zero. How well it ranks similar crystals hasn't been tested.", "The values leave out spin–orbit coupling.", "The remaining notes are on the crystal's structure and ground state.", "The gap in r²SCAN is typically 20 to 30% too narrow, by our tests."], "structure": {"cell": {"a": 8.337}, "sites": [["Ba", "4a", 0, 0, 0], ["Ca", "4b", 0.5, 0.5, 0.5], ["Y", "4c", 0.25, 0.25, 0.25], ["Sb", "4d", 0.75, 0.75, 0.75], ["O", "24g", 0.5134, 0.25, 0.25]], "relaxed_in": "r²SCAN", "starting_structure": "a calculated one from the Materials Project"}, "values": {"sites": {"Sb": {"isomer_shift_mm_per_s": 8.71, "quadrupole_coupling_mm_per_s": 0}}}, "ground_state": {"method": "r²SCAN", "program": "dft", "energy_above_hull_meV_per_atom": 105, "magnetic_order": "none"}, "notes_on_the_results": {"notes": ["By Löwdin's projections, Sb's valence shell holds 0.93 s and 1.81 p electrons. These counts move charge from anions to cations, so they compare only between sites with like neighbours, and to about 0.03 electron. In a few test crystals an s electron was worth about −19 mm/s of shift, and a p electron +1."]}, "run_times": {"this_property": ["r²SCAN single point with electric field gradients (10 atoms, 7×7×7 k-mesh): 7 s on 4 vCPUs (AMD EPYC).", "r²SCAN single point (10 atoms, 7×7×7 k-mesh): 10 s on 4 vCPUs (AMD EPYC).", "Together these used 68 vCPU-seconds."]}}